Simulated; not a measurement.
{"defect": "Zr in place of Si", "place": "0.8 Å into the amorphous SiO₂ from interface 3, the second interface of SiO₂ with Hf₀.₅Zr₀.₅O₂", "stack": "Hf₀.₅Zr₀.₅O₂/SiO₂ on Si(001)", "series": ["Zr on the Si site of amorphous SiO₂ in a stack of Hf₀.₅Zr₀.₅O₂/SiO₂ on Si(001), by its depth at interface 3, the second interface of SiO₂ with Hf₀.₅Zr₀.₅O₂"], "model": "The clean cell has 289 atoms and is 10.9 × 10.9 Å in the plane. It repeats 16 Å of Si, 6 Å of amorphous SiO₂, 10 Å of amorphous Hf₀.₅Zr₀.₅O₂ and 6 Å of amorphous SiO₂, with no vacuum. The cell is a periodic stack of 16 Å of Si(001), at its own r²SCAN lattice in the plane, and 10 Å of amorphous Hf₀.₅Zr₀.₅O₂, of about 7.5 g/cm³, with 6 Å of amorphous SiO₂ between them on each side. The channel's two faces have 24 Si–O and 4 Si–H bonds, and 2 Si–Si between their own atoms. The film has just enough oxygen to close every shell. The learned potentials NEP89 and PET-MAD melted the film and cooled it over about 160 ps, with restraints that kept the faces' chosen bonds, the layers and a small dipole, and kept it from crystallising. It was chosen from several such quenches for a clean gap and a weak field in the channel, in r²SCAN, as HfO₂/SiO₂ on Si(001), whose elements were then changed. r²SCAN made and undid 12 defects in it, to let it settle, and relaxed its atoms and its period. A real interface has many local structures, and this is only one model.", "method": "Plane-wave PAW DFT in our DFT code, with waves that fade out about a cutoff of 510 eV and end at 561, the one k-point (¼, ¼, ¼) and 0.01 eV of Gaussian smearing. The meta-GGA r²SCAN and the screened hybrid HSE06 each relaxed all the atoms, at a fixed lattice. The learned potential PET-MAD, which knows no charge, relaxed 48 starts near this site and proposed 16 forms. Rough neutral single points, and then the relaxed states' orbitals, suggested which charges could be stable with the Fermi level between about -1.6 and 2.7 eV on HSE06's scale below. No charge past ±4 was tried, nor past ±2 in a cell that differs from the clean one only by an O atom or an added H. r²SCAN relaxed the likeliest forms, and some that were built by rule, with the charge 0 or −1. In each charge that it held, it also relaxed any new form among the lowest two that another learned potential found from those forms and 32 or more distortions. That search had two rounds, whose starts and forms are counted together, repeats included. The second had more and other distortions, and handed up to twice as many forms to r²SCAN. HSE06 relaxed the lowest of them and further starts, with the charge 0 or −1. Each charge's lowest state was then solved again, in every functional, with a free spin and a search for lower electronic states. A charge counts only if it stays at the defect. Its periodic images are removed by this study's own solution of Komsa and Pasquarello's model, with a Gaussian charge and a fitted dipole between layers of calculated permittivity, lined up at the far atoms. As a check, HSE06 relaxed each state again in a cell of twice the area, without that search. A layer's band edges are calculated apart, in the same functional on a k-mesh, and lined up by the potential at its inner atoms. They are the bulk material's, and lack a thin layer's confinement, though a monolayer's are those of the lone sheet. A crystal's have r²SCAN's shift from spin–orbit coupling, which nothing else has, and a glass's lie in the tails of its bands. No energy has vibrations or temperature.", "known_errors": "Against 10 measured levels of dangling bonds at Si and SiC under SiO₂, HSE06 was 0.58 eV off on average (28% of the gap). That failed our check, as it did no better between like cases than predicting no change. On Si its +1/0 levels were on average 0.31 eV too low (28%), and its 0/−1 levels 0.13 eV too high (12%). On SiC those of a C adatom over a second-layer C, which may not be the measured centre, were 2.01 eV too high (62%). Against 46 measured levels of main-group defects in bulk crystals, placed in the middle of such stacks' channels, HSE06 gave a value for 43, and was 0.13 eV off on average (7% of the gap). That missed our marks, but beat predicting no change between like cases. Against 24 measured levels of transition metals placed likewise, HSE06 was 0.18 eV off on average (13% of the gap). That passed our check. Against 9 measured levels in insulators, which are less surely assigned, HSE06 gave a value for 7, and was 0.54 eV off on average (8% of the insulator's calculated gap), mostly too low. That missed our marks, but beat predicting no change between like cases. Against 36 measured valence offsets at insulators, HSE06 was 0.73 eV off on average (36% of their size), mostly too low. That missed our marks, but beat predicting no change between like cases. HSE06's isotropic hyperfine couplings were a median of 22% from 9 measured ones. That missed our marks, but beat predicting no change between like cases. This stack's HSE06 barrier for holes from Si into amorphous SiO₂, as a mean over its interfaces, is 0.60 eV (13%) under the median of 4 laboratories' measurements. This stack's HSE06 barrier for electrons from the valence edge of Si into amorphous SiO₂, as a mean over its interfaces, is 0.63 eV (15%) under the median of 2 laboratories' measurements. A 4×4 k-mesh moved r²SCAN's formation energies of seven defects by up to 0.03 eV (about 1%) in a stack on Si that is 12 Å wide, and a Si vacancy's by 0.18 eV (about 5%) in one of 11 Å. The search for forms had one round unless the method says two, and it can miss a lower one, above all in a glass. After one round, a harder search put some charge over 0.1 eV lower in r²SCAN in 18 of 70 random defects, by 0.55 eV on average (19% of those formation energies) and up to 1.3. After two, a third round did so in 8 of 50 others, by 0.47 eV on average (23% of those formation energies) and up to 1.0. A state with fewer than two unpaired electrons had our DFT code's light search for lower electronic states, and its standard one lowered none of 180 such states. In 139 defects, VASP's r²SCAN levels on the same structures differed by 0.02 eV on average (0.8% of the first layer's HSE06 gap).", "notes": ["None of the other charges that were tried gave HSE06 a deep level in that range. This cell can't show a shallow level.", "The defect may have further levels in its own layer's wider gap, since a charge whose orbital lies in the bands of Si can't be kept on it here."], "conventions": "Edges, levels and orbitals count from each functional's own valence edge of Si, where that layer comes nearest to the defect. A formation energy has the Fermi level there, and exchanges atoms with hcp Zr and Si. A solid element has its r²SCAN structure, a dense k-mesh, and no spin unless it's Cr, Mn, Fe, Co or Ni. A hybrid's energy for a metal is a doubtful zero, as the program often warned there of an unstable state, and its search lowered Co and Ni by 0.1 to 0.3 eV an atom. Atoms keep their numbers in the clean stack. The near atoms' places count from the defect's centre, with z across the layers. Each is at its periodic image nearest that, so a bond may cross the cell's edge. An IAO charge is an atom's charge in our DFT code's intrinsic atomic orbitals.", "the_site_in_the_clean_stack_in_HSE06": {"atoms": [{"atom": "Si211", "bonds_angstrom": ["O 1.606", "O 1.612", "O 1.630", "O 1.638"], "bond_angles_degrees": [103.9, 104.5, 108.2, 110.2, 111.9, 118.1], "iao_charge": 1.78}]}, "band_edges_eV": {"HSE06": {"Si": {"valence": 0.0, "conduction": 1.13}, "amorphous Hf₀.₅Zr₀.₅O₂": {"valence": -3.29, "conduction": 2.02}, "amorphous SiO₂": {"valence": -3.85, "conduction": 3.63}}, "HISS": {"Si": {"valence": 0.0, "conduction": 1.41}, "amorphous Hf₀.₅Zr₀.₅O₂": {"valence": -3.7, "conduction": 2.41}, "amorphous SiO₂": {"valence": -4.37, "conduction": 4.18}}, "TASK": {"Si": {"valence": 0.0, "conduction": 1.0}, "amorphous Hf₀.₅Zr₀.₅O₂": {"valence": -3.05, "conduction": 1.95}, "amorphous SiO₂": {"valence": -3.62, "conduction": 4.88}}, "r²SCAN": {"Si": {"valence": 0.0, "conduction": 0.76}, "amorphous Hf₀.₅Zr₀.₅O₂": {"valence": -2.8, "conduction": 1.42}, "amorphous SiO₂": {"valence": -3.26, "conduction": 3.1}}, "G₀W₀ from HSE06, in the bulk crystal, on HSE06's scale, with no like correction to the defect's levels": {"known_error": "G₀W₀'s edges aren't shown to be better than the hybrids'. It has no vertex terms or vibrations, its gap of Si is 1.41 eV, or 26% over the 1.12 measured at room temperature, and a start from r²SCAN made seven crystals' gaps 6 to 15% narrower.", "Si": {"valence": -0.55, "conduction": 0.86}}}, "lowest held charges as the Fermi level rises through the gap of Si": {"HSE06": ["0"], "HISS": ["0"], "TASK": ["0"], "r²SCAN": ["0"]}, "charge_states": [{"charge": "0", "formation_energy_eV": {"HSE06": -0.3, "HISS": -0.28, "r²SCAN": -0.31}, "in_HSE06": {"net_spin_moment_mu_B": 0, "atoms": [{"atom": "Zr290", "bonds_angstrom": {"O210": 1.901, "O147": 1.932, "O134": 1.95, "O199": 1.975}, "bond_angles_degrees": [102.3, 102.8, 104.9, 107.5, 109.8, 127.5], "iao_charge": 1.61}], "new_bonds_angstrom": {"O134–Zr290": 1.95, "O147–Zr290": 1.93, "O199–Zr290": 1.98, "O210–Zr290": 1.9}, "largest_move_of_a_host_atom_angstrom": {"within 5 Å": 0.54, "beyond": 0.24}, "included_correction_for_periodic_images_eV": 0.0, "near_atoms_angstrom": {"Zr290": [0.0, 0.0, 0.0], "O210": [-0.74, 1.72, -0.33], "O147": [1.79, -0.01, -0.72], "O134": [-1.13, -1.23, -1.01], "O199": [-0.55, -0.34, 1.87], "O161": [0.42, 2.03, 2.13], "Si185": [-0.75, 1.01, 2.7], "Si166": [-0.8, -2.79, -1.21], "O153": [0.79, 1.61, -2.79], "O162": [0.71, -3.16, -0.91], "Zr206": [2.51, 0.28, -2.52], "Zr250": [-0.55, 3.11, -1.68], "O258": [1.36, 3.39, 0.08], "O171": [2.65, -2.41, 0.89], "O152": [-2.31, 1.49, 2.6], "Si131": [1.51, 3.14, 1.72], "O159": [-2.63, 2.34, -1.82]}}, "change of HSE06's formation energy in a cell of twice the area, eV": 0.0, "higher_forms_without_the_electronic_search": {"r²SCAN": [{"eV_higher": 0.18, "net_spin_moment_mu_B": 0, "new_bonds_angstrom": {"O134–Hf266": 2.04, "O147–Zr290": 1.94, "O162–Zr290": 2.01, "O171–Zr290": 2.58, "O199–Zr290": 2.01, "O210–Zr290": 1.95}, "broken_bonds_angstrom": {"O145–Zr278": 3.08, "O162–Hf170": 2.91, "O192–Hf266": 3.75}}, {"eV_higher": 0.27, "net_spin_moment_mu_B": 0, "new_bonds_angstrom": {"O121–Hf239": 2.65, "Hf126–O207": 2.0, "O134–Zr290": 1.94, "O137–Zr290": 2.11, "O147–Hf170": 1.98, "O147–Zr287": 2.18, "O159–Zr290": 2.53, "O199–Zr290": 2.01, "Hf204–O227": 2.05, "O207–Zr283": 2.36, "O210–Zr290": 1.88, "O267–Zr290": 2.73}, "broken_bonds_angstrom": {"O137–Hf204": 3.16, "Hf170–O207": 4.23, "O173–Zr208": 2.84, "Zr174–O279": 3.09, "O227–Zr287": 4.13, "Hf239–O273": 3.24, "Hf239–O286": 3.09}}]}}], "to_add_to_HSE06's_formation_energies_eV": {"with Si from amorphous SiO₂ that is in equilibrium with the element O": -8.58}, "charges_tried_and_not_held": {"HSE06": {"−1": "an electron lay in the stack's own empty states, wholly or in part"}, "r²SCAN": {"−1": "an electron lay in the stack's own empty states, wholly or in part"}}, "agreement_of_the_functionals": {"formation_energies_of_one_sign": "1 of 1"}, "run_times": ["r²SCAN relaxation in our DFT code (289 atoms): 153 s on 16 vCPUs (AMD EPYC).", "search of the defect's forms with the learned potential PET-MAD, 2 runs (289 atoms): 263 to 279 s each on 16 vCPUs (Intel Xeon).", "r²SCAN single point with a search for lower states in our DFT code (289 atoms): 189 s on 32 vCPUs (AMD EPYC).", "r²SCAN rough single points on the proposed forms in our DFT code, 2 runs (289 atoms): 193 to 206 s each on 16 vCPUs (Intel Xeon 6975P-C).", "r²SCAN relaxation in our DFT code, 8 runs (289 atoms): 16 to 30 s each on one H100.", "relaxations with a learned potential, and not DFT, 2 runs (289 atoms): 11 to 13 s each on one shared H100.", "r²SCAN single point with a search for lower states in our DFT code (289 atoms): 26 s on one H100.", "HSE06 relaxation in our DFT code (289 atoms): 484 s on 32 vCPUs (AMD EPYC).", "HSE06 single point with a search for lower states in our DFT code (289 atoms): 1,316 s on 32 vCPUs (AMD EPYC).", "HSE06 relaxation in our DFT code, 4 runs (289 to 578 atoms): 26 to 106 s each on one H100.", "HSE06 single point with a search for lower states in our DFT code (289 atoms): 67 s on one H100.", "HISS single point with a search for lower states in our DFT code (289 atoms): 125 s on one H100.", "HISS single point with a search for lower states in our DFT code (289 atoms): 1,552 s on 32 vCPUs (AMD EPYC).", "TASK single point with a search for lower states in our DFT code (289 atoms): 19 s on one H100.", "TASK single point with a search for lower states in our DFT code (289 atoms): 173 s on 32 vCPUs (AMD EPYC).", "HSE06 relaxation in our DFT code (578 atoms): 70 s on one H200."]}